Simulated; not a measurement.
{"series": "B as an interstitial at the interfaces of RuAl (CsCl type)", "what_changes": "the other material or the faces that meet", "about": "These values are gathered from the members' own records, and the series may have further members that aren't given here. A pair of members is compared in the methods that have both. The methods disagree on it if two put it in opposite orders, each by more than any stated margin, and it's otherwise too close to tell if one is within that margin. Signs are counted likewise. A percentage is null where the mean size is within the margin. Agreement between methods doesn't show that they're right.", "quantities": [{"quantity": "segregation energy, in eV: the guest's lowest form at the interface less its lowest in the bulk, so negative where it's bound", "methods_and_checks": [{"for": ["coincidence interface of RuAl(110) with N-terminated TiN(111)", "coincidence interface of RuAl(110) with Si-terminated 3C-SiC(111)", "coincidence interface of RuAl(110) with Ti-terminated TiN(111)", "coincidence interface of RuAl(110) with Ta-terminated WC-type TaN(0001)", "metastable form of the coincidence interface of RuAl(110) with O-terminated α-quartz SiO2(0001)", "coincidence interface of RuAl(110) with O-terminated α-quartz SiO2(0001)"], "about": "r²SCAN relaxations, from a learned potential's search, with the other methods as single points on those structures, scaled to their own lattices. They're at 0 K, with one guest in a small periodic cell. A guest is kept to its named sort of site, in the bulk too, though it may prefer another. In our tests on 6 cases at interfaces, twice the area moved the lowest segregation energy by 0.04 eV on average (8% of the mean size, and at most 0.11 eV), and the change in the work of separation by 0.07 eV on average (8% of the mean size, and at most 0.18 eV). Harder searches on other potentials found a form over 0.05 eV lower, in the bulk or at the interface, in none of 20 random cases, and on the faces in 4 of 20. None of those tests had a compound wire or SiO2. An added guest in a conducting compound has many forms. Too few measurements could be compared to pass or fail our segregation energies at interfaces. Against the only one, a loosely measured enthalpy at Al's interface with Al₂O₃, r²SCAN bound the guest too weakly, by 57% of the measured size."}, {"for": ["coincidence interface of RuAl(110) with hcp Co(0001)"], "about": "A guest is kept to its named sort of site, in the bulk too, though it may prefer another. In our tests on 6 cases at interfaces, twice the area moved the lowest segregation energy by 0.04 eV on average (8% of the mean size, and at most 0.11 eV), and the change in the work of separation by 0.07 eV on average (8% of the mean size, and at most 0.18 eV). Harder searches on other potentials found a form over 0.05 eV lower, in the bulk or at the interface, in none of 20 random cases, and on the faces in 4 of 20. None of those tests had a compound wire or SiO2. An added guest in a conducting compound has many forms. Too few measurements could be compared to pass or fail our segregation energies at interfaces. Against the only one, a loosely measured enthalpy at Al's interface with Al₂O₃, r²SCAN bound the guest too weakly, by 57% of the measured size."}], "members": [{"member": "coincidence interface of RuAl(110) with N-terminated TiN(111)", "r²SCAN": -0.81, "PBEsol": -1.23, "RPBE": -0.88}, {"member": "coincidence interface of RuAl(110) with Si-terminated 3C-SiC(111)", "note": "In r²SCAN, at the interface, the cell without the guest is magnetic, which may be an artefact.", "r²SCAN": -1.4, "PBEsol": -1.52, "RPBE": -1.3}, {"member": "coincidence interface of RuAl(110) with hcp Co(0001)"}, {"member": "coincidence interface of RuAl(110) with Ti-terminated TiN(111)", "r²SCAN": -1.05, "PBEsol": -1.06, "RPBE": -0.95}, {"member": "coincidence interface of RuAl(110) with Ta-terminated WC-type TaN(0001)", "r²SCAN": -0.79, "PBEsol": -0.84, "RPBE": -0.75}, {"member": "metastable form of the coincidence interface of RuAl(110) with O-terminated α-quartz SiO2(0001)", "note": "The clean interface is only metastable. In a form that counts at the interface, the pushed Al atom lies 4.0 Å from the guest. So they're nearly two separate defects, which may gain more by parting further than was allowed. A form that counts at the interface moves three or more of the host's atoms by over 0.6 Å in this narrow cell, so its energy may depend on the coverage. In r²SCAN, at the interface, the final single point has forces of up to 0.40 eV/Å, so the form may lie somewhat lower. In r²SCAN and RPBE, at the interface, the cell without the guest is magnetic, which may be an artefact.", "r²SCAN": -2.14, "PBEsol": -2.36, "RPBE": -1.97}, {"member": "coincidence interface of RuAl(110) with O-terminated α-quartz SiO2(0001)", "note": "A form at the interface that relaxed about 0.7 eV lower isn't counted, since in it the materials mixed. In r²SCAN, at the interface, the final single point has forces of up to 0.27 eV/Å, so the form may lie somewhat lower. In r²SCAN and RPBE, at the interface, the cell without the guest is magnetic, which may be an artefact.", "r²SCAN": -1.46, "PBEsol": -1.23, "RPBE": -1.14}]}, {"quantity": "change in the ideal work of separation, in eV for each guest, when the interface is parted into two free faces, with the guest on the face of the wire", "methods_and_checks": [{"for": ["coincidence interface of RuAl(110) with N-terminated TiN(111)", "coincidence interface of RuAl(110) with Si-terminated 3C-SiC(111)", "coincidence interface of RuAl(110) with Ti-terminated TiN(111)", "coincidence interface of RuAl(110) with Ta-terminated WC-type TaN(0001)", "metastable form of the coincidence interface of RuAl(110) with O-terminated α-quartz SiO2(0001)", "coincidence interface of RuAl(110) with O-terminated α-quartz SiO2(0001)"], "about": "r²SCAN relaxations, from a learned potential's search, with the other methods as single points on those structures, scaled to their own lattices. They're at 0 K, with one guest in a small periodic cell. A guest is kept to its named sort of site, in the bulk too, though it may prefer another. In our tests on 6 cases at interfaces, twice the area moved the lowest segregation energy by 0.04 eV on average (8% of the mean size, and at most 0.11 eV), and the change in the work of separation by 0.07 eV on average (8% of the mean size, and at most 0.18 eV). Harder searches on other potentials found a form over 0.05 eV lower, in the bulk or at the interface, in none of 20 random cases, and on the faces in 4 of 20. None of those tests had a compound wire or SiO2. An added guest in a conducting compound has many forms. This sort missed its lab check, of the sign of a guest's effect on adhesion. With the guest in the lowest form that counted on either face, r²SCAN (in some cases r²SCAN+rVV10) had the right sign in 12 of 13 cases where it lowers a measured adhesion, and in 6 of 11 where it raises one (3 of 11 before we found values on oxides' faces unsound, and stopped counting them). With the guest kept on the wire's face those were 9 of 13 and 9 of 11. Most of the measurements are loose, and a bare face can be far more reactive than a real one."}, {"for": ["coincidence interface of RuAl(110) with hcp Co(0001)"], "about": "A guest is kept to its named sort of site, in the bulk too, though it may prefer another. In our tests on 6 cases at interfaces, twice the area moved the lowest segregation energy by 0.04 eV on average (8% of the mean size, and at most 0.11 eV), and the change in the work of separation by 0.07 eV on average (8% of the mean size, and at most 0.18 eV). Harder searches on other potentials found a form over 0.05 eV lower, in the bulk or at the interface, in none of 20 random cases, and on the faces in 4 of 20. None of those tests had a compound wire or SiO2. An added guest in a conducting compound has many forms. This sort missed its lab check, of the sign of a guest's effect on adhesion. With the guest in the lowest form that counted on either face, r²SCAN (in some cases r²SCAN+rVV10) had the right sign in 12 of 13 cases where it lowers a measured adhesion, and in 6 of 11 where it raises one (3 of 11 before we found values on oxides' faces unsound, and stopped counting them). With the guest kept on the wire's face those were 9 of 13 and 9 of 11. Most of the measurements are loose, and a bare face can be far more reactive than a real one."}], "members": [{"member": "coincidence interface of RuAl(110) with N-terminated TiN(111)", "note": "In r²SCAN, on the faces, the cell without the guest is magnetic, which may be an artefact.", "r²SCAN": -0.29, "PBEsol": 0.14, "RPBE": -0.11}, {"member": "coincidence interface of RuAl(110) with Si-terminated 3C-SiC(111)", "note": "In r²SCAN, at the interface, the cell without the guest is magnetic, which may be an artefact. A form on the faces that relaxed about 0.6 eV lower isn't counted, since in it the guest has sunk into the other material, or displaced one of its atoms. In r²SCAN, PBEsol and RPBE, on the faces, the cell without the guest is magnetic, and the guest can change its moments. ", "r²SCAN": 0.28, "PBEsol": 0.42, "RPBE": 0.3}, {"member": "coincidence interface of RuAl(110) with hcp Co(0001)"}, {"member": "coincidence interface of RuAl(110) with Ti-terminated TiN(111)", "note": "In r²SCAN, PBEsol and RPBE, on the faces, the cell without the guest is magnetic, and the guest can change its moments. The clean RuAl parts more easily within itself, so this isn't where the joint would break, and its own atoms may also gain by staying on the other face.", "r²SCAN": -0.08, "PBEsol": -0.04, "RPBE": -0.06}, {"member": "coincidence interface of RuAl(110) with Ta-terminated WC-type TaN(0001)", "note": "In r²SCAN, on the faces, the program questioned a state or an energy (lower_energy_magnetic_state). In r²SCAN, on the faces, the cell without the guest is magnetic, which may be an artefact. The clean RuAl parts more easily within itself, so this isn't where the joint would break, and its own atoms may also gain by staying on the other face.", "r²SCAN": -0.36, "PBEsol": -0.29, "RPBE": -0.27}, {"member": "metastable form of the coincidence interface of RuAl(110) with O-terminated α-quartz SiO2(0001)", "note": "The clean interface is only metastable. In a form that counts at the interface, the pushed Al atom lies 4.0 Å from the guest. So they're nearly two separate defects, which may gain more by parting further than was allowed. A form that counts at the interface moves three or more of the host's atoms by over 0.6 Å in this narrow cell, so its energy may depend on the coverage. In r²SCAN, at the interface, the final single point has forces of up to 0.40 eV/Å, so the form may lie somewhat lower. In r²SCAN and RPBE, at the interface, the cell without the guest is magnetic, which may be an artefact. In r²SCAN, PBEsol and RPBE, on the faces, the cell without the guest is magnetic, and the guest can change its moments. The clean RuAl parts more easily within itself, so this isn't where the joint would break, and its own atoms may also gain by staying on the other face. So its faces are metastable, and the value of a guest that disturbs them is unsure by up to about 2.1 eV. The bare oxygen-rich face is far more reactive than a real one, and the lowest way of pairing its oxygens wasn't searched for.", "r²SCAN": -0.01, "PBEsol": 0.16, "RPBE": -0.04}, {"member": "coincidence interface of RuAl(110) with O-terminated α-quartz SiO2(0001)", "note": "A form at the interface that relaxed about 0.7 eV lower isn't counted, since in it the materials mixed. In r²SCAN, at the interface, the final single point has forces of up to 0.27 eV/Å, so the form may lie somewhat lower. In r²SCAN and RPBE, at the interface, the cell without the guest is magnetic, which may be an artefact. In a form that counts on the faces, the pushed Ru atom lies 4.9 Å from the guest. So they're nearly two separate defects, which may gain more by parting further than was allowed. In r²SCAN and RPBE, on the faces, the cell without the guest is magnetic, which may be an artefact. The clean RuAl parts more easily within itself, so this isn't where the joint would break, and its own atoms may also gain by staying on the other face. So its faces are metastable, and the value of a guest that disturbs them is unsure by up to about 1.3 eV. The bare oxygen-rich face is far more reactive than a real one, and the lowest way of pairing its oxygens wasn't searched for.", "r²SCAN": -0.56, "PBEsol": -0.55, "RPBE": -0.57}]}, {"quantity": "change in the ideal work of separation, in eV for each guest, when the interface is parted into two free faces, with the guest on the face of the other material", "methods_and_checks": [{"for": ["coincidence interface of RuAl(110) with N-terminated TiN(111)", "coincidence interface of RuAl(110) with Si-terminated 3C-SiC(111)", "coincidence interface of RuAl(110) with Ti-terminated TiN(111)", "coincidence interface of RuAl(110) with Ta-terminated WC-type TaN(0001)"], "about": "r²SCAN relaxations, from a learned potential's search, with the other methods as single points on those structures, scaled to their own lattices. They're at 0 K, with one guest in a small periodic cell. A guest is kept to its named sort of site, in the bulk too, though it may prefer another. In our tests on 6 cases at interfaces, twice the area moved the lowest segregation energy by 0.04 eV on average (8% of the mean size, and at most 0.11 eV), and the change in the work of separation by 0.07 eV on average (8% of the mean size, and at most 0.18 eV). Harder searches on other potentials found a form over 0.05 eV lower, in the bulk or at the interface, in none of 20 random cases, and on the faces in 4 of 20. None of those tests had a compound wire or SiO2. An added guest in a conducting compound has many forms. This sort missed its lab check, of the sign of a guest's effect on adhesion. With the guest in the lowest form that counted on either face, r²SCAN (in some cases r²SCAN+rVV10) had the right sign in 12 of 13 cases where it lowers a measured adhesion, and in 6 of 11 where it raises one (3 of 11 before we found values on oxides' faces unsound, and stopped counting them). With the guest kept on the wire's face those were 9 of 13 and 9 of 11. Most of the measurements are loose, and a bare face can be far more reactive than a real one."}, {"for": ["coincidence interface of RuAl(110) with hcp Co(0001)"], "about": "A guest is kept to its named sort of site, in the bulk too, though it may prefer another. In our tests on 6 cases at interfaces, twice the area moved the lowest segregation energy by 0.04 eV on average (8% of the mean size, and at most 0.11 eV), and the change in the work of separation by 0.07 eV on average (8% of the mean size, and at most 0.18 eV). Harder searches on other potentials found a form over 0.05 eV lower, in the bulk or at the interface, in none of 20 random cases, and on the faces in 4 of 20. None of those tests had a compound wire or SiO2. An added guest in a conducting compound has many forms. This sort missed its lab check, of the sign of a guest's effect on adhesion. With the guest in the lowest form that counted on either face, r²SCAN (in some cases r²SCAN+rVV10) had the right sign in 12 of 13 cases where it lowers a measured adhesion, and in 6 of 11 where it raises one (3 of 11 before we found values on oxides' faces unsound, and stopped counting them). With the guest kept on the wire's face those were 9 of 13 and 9 of 11. Most of the measurements are loose, and a bare face can be far more reactive than a real one."}], "members": [{"member": "coincidence interface of RuAl(110) with N-terminated TiN(111)", "note": "In r²SCAN, on the faces, the cell without the guest is magnetic, which may be an artefact.", "r²SCAN": -1.95, "PBEsol": -2.12, "RPBE": -1.67}, {"member": "coincidence interface of RuAl(110) with Si-terminated 3C-SiC(111)", "note": "In r²SCAN, at the interface, the cell without the guest is magnetic, which may be an artefact. A form on the faces that relaxed about 0.6 eV lower isn't counted, since in it the guest has sunk into the other material, or displaced one of its atoms. In r²SCAN, PBEsol and RPBE, on the faces, the cell without the guest is magnetic, and the guest can change its moments. ", "r²SCAN": -0.08, "PBEsol": -0.2, "RPBE": -0.24}, {"member": "coincidence interface of RuAl(110) with hcp Co(0001)"}, {"member": "coincidence interface of RuAl(110) with Ti-terminated TiN(111)", "note": "In r²SCAN, PBEsol and RPBE, on the faces, the cell without the guest is magnetic, and the guest can change its moments. The clean RuAl parts more easily within itself, so this isn't where the joint would break, and its own atoms may also gain by staying on the other face.", "r²SCAN": 0.94, "PBEsol": 1.01, "RPBE": 0.87}, {"member": "coincidence interface of RuAl(110) with Ta-terminated WC-type TaN(0001)", "note": "In r²SCAN, on the faces, the program questioned a state or an energy (lower_energy_magnetic_state). In r²SCAN, on the faces, the cell without the guest is magnetic, which may be an artefact. The clean RuAl parts more easily within itself, so this isn't where the joint would break, and its own atoms may also gain by staying on the other face.", "r²SCAN": -0.25, "PBEsol": 0.13, "RPBE": -0.16}]}]}